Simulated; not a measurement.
{"material": "ZrO2 with Lu on 6.25% of the cation sites and compensating vacancies on 1.56% of the O sites, as a (001) film at 0% biaxial strain", "series": ["ZrO2 with 2 X on cation sites and 1 anion vacancy, in a cell of 32 formula units, as a (001) film at 0% strain: the element X changes", "Fluorite oxides with 2 Lu on cation sites and 1 anion vacancy, in a cell of 32 formula units, as a (001) film at 0% strain: the host changes", "ZrO2 with 2 Lu on cation sites and 1 anion vacancy, in a cell of 32 formula units, as a (001) film: the strain changes"], "method": "Plane-wave PAW DFT in our DFT code, with static nuclei, in a neutral periodic cell of 32 formula units, Zr30Lu2O63. Structures were searched with the learned potential PET-MAD, which also proposed the steps, and relaxed on r²SCAN+rVV10's forces at the k-point (¼, ¼, ¼). Values in r²SCAN, PBEsol and LDA are each relaxed again in that functional, on its own lattice, and HSE06's are single points on the r²SCAN+rVV10 structures. Energies, gaps and charges are taken on four k-points that include Γ, after a search for lower electronic states, which also tries spin in the main method, and in the others if the gap is narrow. A gap is between the last filled and the first empty level there, a defect's included. The smooth cutoff is centred at 570 eV, or 510 eV in HSE06. The film is a bulk cell with no surfaces, whose plane is held at this strain from the same composition's stress-free polar phase (positive is tensile). It can stretch and shear out of that plane. The polar phase's long axis is a, its polar and spacer layers alternate along b, and its polar axis is c. Space groups are those of the pure oxides. The starting state was tested for a plateau by relaxing its atoms further, towards 0.001 eV/Å, and then its cell if they moved, and any fall of over 0.5 meV per formula unit was kept. The reversed states and any minimum on a route weren't tested so. The cations are in one fixed quasi-random arrangement. Coordinations are Hoppe's effective ones, with their weighted bond lengths. The dopants' and vacancies' sites aren't searched again in the reversed state, so it can differ in energy. Uniform reversal is a climbing elastic band on which the rows of anions along c are held in step, as is the ions' net shift along a and b. The atoms are otherwise free. A barrier is its top over the starting state. That top wasn't tested for a second unstable direction, so a lower way may lie beside it. The polarisation is half the charge that a reversal moves along c, by Berry phases. Those phases, and the images' and the reversed state's energies, are at (¼, ¼, ¼). The steepest slope is the field along c at which the band's own path would run downhill throughout. Nothing is relaxed in a field, so it only estimates the intrinsic coercive field. Real films switch by nuclei and moving walls, at lower fields. The free path holds no atoms, and its barrier depends on the cell's size. It was searched with PET-MAD, on which its way between the saddles rests. The other methods have only the saddle that is highest in the main one.", "known_errors": ["The checks against measurements give mean differences, for r²SCAN+rVV10 unless another method is named. Our marks were set beforehand. A value's is in brackets, and changes between compositions or stresses have to be within 50% of their size, with 80% going the right way.", "The polarisation by the tetragonal route, against spontaneous ones inferred from Y-doped HfO2 films: 12% off on 3 values (mark 20%). This met our marks.", "That polarisation, against √3 times the remanent one of (111) HfO2 films with Ce, Y or Zr: 2.1 times as large on 5 values (mark 20%); the changes are 46% off; 2 of 2 go the right way. This missed our marks. A remanent value counts only the part of a film that is polar and switches.", "The steepest slope of a uniform reversal's energy against its polarisation, on the route where it's least, against the coercive fields along c of (111) HfO2 films with Ce, Y or Zr: 7.7 times as large on 5 values (mark 50%). This missed our marks. Films switch by nuclei and moving walls.", "Barriers have no measured values. Other dopants weren't checked, nor the effects of vacancies or strain.", "VASP's r²SCAN+rVV10 differs by 4% on 22 barriers (of 74 meV per formula unit on average).", "In undoped crystals, on 24 barriers (of 106 meV per formula unit on average), the differences from the RPA are 5% for r²SCAN+rVV10, 7% for r²SCAN, 5% for PBEsol, 9% for LDA and 12% for HSE06.", "The free path is searched twice, the second time harder, and the lower sound one is kept. ", "Our DFT code warns that the Berry phases' mesh is coarse, but 2×2×4 k-points changed 15 polarisations by 0.3% at most.", "Another quasi-random arrangement of the dopants changed 48 uniform barriers by 11% on average, and 37 meV per formula unit at most."], "starting_state": {"r²SCAN+rVV10": {"a_b_c_A": [5.274, 5.071, 5.106], "angles_deg": [89.7, 89.9, 90.0], "volume_per_cation_site_A3": 34.14, "by_element": {"Lu": {"coordination": 6.3, "bond_A": 2.219, "bader_charge_e": 2.21}, "Zr": {"coordination": 6.7, "bond_A": 2.144, "bader_charge_e": 2.69}, "O": {"coordination": 3.4, "bond_A": 2.146, "bader_charge_e": -1.35}}, "mean_anion_shifts_from_fluorite_A": {"tetragonal_along_a": 0.345, "polar_along_c": 0.271, "antipolar_along_c": 0.264}, "mean_stress_in_the_plane_GPa": 0.0}, "gap_eV": {"r²SCAN+rVV10": 3.73, "HSE06": 4.85}}, "uniform_reversal": {"by the tetragonal structure": {"motion": "The threefold oxygens go back through their fluorite sites, and the same layers end polar.", "barrier_meV_per_formula_unit": {"r²SCAN+rVV10": 31.6, "r²SCAN": 31.4, "PBEsol": 31.8, "LDA": 28.0, "HSE06": 31.7}, "polarisation_uC_per_cm2": {"r²SCAN+rVV10": 48.9, "r²SCAN": 47.1, "PBEsol": 49.6, "LDA": 51.2}, "steepest_slope_as_a_field_there_and_back_MV_per_cm": {"r²SCAN+rVV10": [8.0, 6.7], "r²SCAN": [8.0, 6.5], "PBEsol": [8.0, 6.7], "LDA": [7.9, 6.6]}, "reversed_state's_energy_meV_per_formula_unit": {"r²SCAN+rVV10": 8.9, "r²SCAN": 8.9, "PBEsol": 8.4, "LDA": 7.9}, "r²SCAN+rVV10": {"tetragonal_minimum": "yes", "anions'_mean_travel_against_the_cations_A": 0.537, "effective_charge_of_an_anion_over_that_travel_e": -1.97, "images": {"charge_switched_uC_per_cm2": [0.0, 6.2, 12.8, 19.4, 26.0, 36.6, 47.7, 58.8, 67.2, 73.1, 83.4, 91.2, 97.8], "energy_meV_per_formula_unit": [0.0, 5.0, 15.9, 25.1, 28.2, 22.4, 16.4, 22.1, 29.4, 31.5, 24.3, 13.6, 8.9], "largest_force_left_eV_per_A": 0.06}}, "top": {"r²SCAN+rVV10": {"a_b_c_A": [5.274, 5.071, 5.108], "angles_deg": [90.6, 90.2, 90.0], "volume_per_cation_site_A3": 34.16, "by_element": {"Lu": {"coordination": 6.5, "bond_A": 2.226, "bader_charge_e": 2.22}, "Zr": {"coordination": 6.3, "bond_A": 2.137, "bader_charge_e": 2.69}, "O": {"coordination": 3.2, "bond_A": 2.142, "bader_charge_e": -1.35}}, "mean_anion_shifts_from_fluorite_A": {"tetragonal_along_a": 0.297, "polar_along_c": -0.124, "antipolar_along_c": -0.103}, "mean_stress_in_the_plane_GPa": 0.1}, "gap_eV": {"r²SCAN+rVV10": 4.14, "HSE06": 5.29}}}, "with the layers changing roles": {"motion": "The spacer layers turn polar as the polar ones turn into spacers. Halfway is the Pbcn structure, or the tetragonal one where the antipolar shift vanishes.", "barrier_meV_per_formula_unit": {"r²SCAN+rVV10": 35.3, "r²SCAN": 34.2, "PBEsol": 35.3, "LDA": 32.9, "HSE06": 33.8}, "polarisation_uC_per_cm2": {"r²SCAN+rVV10": 48.5, "r²SCAN": 46.6, "PBEsol": 49.2, "LDA": 50.9}, "steepest_slope_as_a_field_there_and_back_MV_per_cm": {"r²SCAN+rVV10": [7.7, 6.4], "r²SCAN": [7.6, 6.1], "PBEsol": [7.7, 6.3], "LDA": [7.3, 6.0]}, "reversed_state's_energy_meV_per_formula_unit": {"r²SCAN+rVV10": 13.8, "r²SCAN": 13.4, "PBEsol": 14.3, "LDA": 15.1}, "antipolar_shift_near_halfway_A": {"r²SCAN+rVV10": 0.01, "r²SCAN": 0.01, "PBEsol": 0.01, "LDA": 0.01}, "r²SCAN+rVV10": {"anions'_mean_travel_against_the_cations_A": 0.533, "effective_charge_of_an_anion_over_that_travel_e": -1.97, "images": {"charge_switched_uC_per_cm2": [0.0, 11.8, 26.9, 33.2, 40.2, 45.7, 48.7, 53.7, 58.9, 65.9, 73.6, 86.7, 97.1], "energy_meV_per_formula_unit": [0.0, 13.7, 28.7, 26.6, 22.0, 19.4, 19.4, 21.0, 25.4, 32.0, 35.2, 23.7, 13.8], "largest_force_left_eV_per_A": 0.03}}, "top": {"r²SCAN+rVV10": {"a_b_c_A": [5.274, 5.071, 5.11], "angles_deg": [90.3, 91.0, 90.0], "volume_per_cation_site_A3": 34.16, "by_element": {"Lu": {"coordination": 6.4, "bond_A": 2.223, "bader_charge_e": 2.21}, "Zr": {"coordination": 6.3, "bond_A": 2.134, "bader_charge_e": 2.69}, "O": {"coordination": 3.2, "bond_A": 2.139, "bader_charge_e": -1.35}}, "mean_anion_shifts_from_fluorite_A": {"tetragonal_along_a": 0.301, "polar_along_c": -0.126, "antipolar_along_c": 0.117}, "mean_stress_in_the_plane_GPa": -0.4}, "gap_eV": {"r²SCAN+rVV10": 4.07, "HSE06": 5.21}}}, "across the cation planes": {"motion": "The threefold oxygens go on through a plane of cations, by the Pbcm structure. That moves charge the opposite way to the other two routes.", "barrier_meV_per_formula_unit": {"r²SCAN+rVV10": 138.8, "r²SCAN": 150.8, "PBEsol": 142.4, "LDA": 140.3, "HSE06": 171.2}, "polarisation_uC_per_cm2": {"r²SCAN+rVV10": 66.3, "r²SCAN": 67.5, "PBEsol": 66.2, "LDA": 66.4}, "steepest_slope_as_a_field_there_and_back_MV_per_cm": {"r²SCAN+rVV10": [15.6, 14.7], "r²SCAN": [16.3, 15.6], "PBEsol": [15.9, 15.3], "LDA": [16.6, 15.6]}, "reversed_state's_energy_meV_per_formula_unit": {"r²SCAN+rVV10": 1.9, "r²SCAN": 2.0, "PBEsol": 1.9, "LDA": 1.7}, "r²SCAN+rVV10": {"anions'_mean_travel_against_the_cations_A": 0.714, "effective_charge_of_an_anion_over_that_travel_e": -2.01, "images": {"charge_switched_uC_per_cm2": [0.0, 7.9, 18.1, 31.5, 47.9, 66.1, 84.3, 100.8, 114.5, 124.8, 132.7], "energy_meV_per_formula_unit": [0.0, 7.7, 34.2, 78.1, 120.3, 138.7, 119.9, 76.6, 34.3, 9.2, 1.9], "largest_force_left_eV_per_A": 0.06}}, "top": {"r²SCAN+rVV10": {"a_b_c_A": [5.274, 5.071, 4.984], "angles_deg": [90.2, 90.0, 90.0], "volume_per_cation_site_A3": 33.32, "by_element": {"Lu": {"coordination": 5.9, "bond_A": 2.214, "bader_charge_e": 2.2}, "Zr": {"coordination": 6.1, "bond_A": 2.127, "bader_charge_e": 2.67}, "O": {"coordination": 3.1, "bond_A": 2.119, "bader_charge_e": -1.34}}, "mean_anion_shifts_from_fluorite_A": {"tetragonal_along_a": 0.361, "polar_along_c": 0.613, "antipolar_along_c": 0.613}, "mean_stress_in_the_plane_GPa": 0.4}, "gap_eV": {"r²SCAN+rVV10": 3.51, "HSE06": 4.57}}}}, "easiest_uniform_route": {"r²SCAN+rVV10": "by the tetragonal structure", "r²SCAN": "by the tetragonal structure", "PBEsol": "by the tetragonal structure", "LDA": "by the tetragonal structure", "HSE06": "by the tetragonal structure"}, "lowest_free_path_found": {"search": "PET-MAD relaxed 14 paths, towards 3 reversed states. The one that was kept, by its r²SCAN+rVV10 top, began as the route by the tetragonal structure, taken as a moving front. It has 2 high summits in PET-MAD, of which r²SCAN+rVV10 refined 1.", "barrier_meV_per_formula_unit": {"r²SCAN+rVV10": 28.3, "r²SCAN": 28.6, "PBEsol": 28.5, "LDA": 24.3, "HSE06": 28.7}, "r²SCAN+rVV10": {"barrier_eV_per_cell": 0.91, "barrier_over_the_lowest_uniform_one": 0.9, "rows_of_oxygen_at_the_top": {"under a fifth of the way": 0, "on their way": 6, "over four fifths of the way": 2}}, "top": {"r²SCAN+rVV10": {"a_b_c_A": [5.274, 5.071, 5.108], "angles_deg": [90.9, 90.2, 90.0], "volume_per_cation_site_A3": 34.15, "by_element": {"Lu": {"coordination": 6.7, "bond_A": 2.237, "bader_charge_e": 2.22}, "Zr": {"coordination": 6.4, "bond_A": 2.138, "bader_charge_e": 2.69}, "O": {"coordination": 3.3, "bond_A": 2.144, "bader_charge_e": -1.35}}, "mean_anion_shifts_from_fluorite_A": {"tetragonal_along_a": 0.297, "polar_along_c": -0.126, "antipolar_along_c": -0.102}, "mean_stress_in_the_plane_GPa": 0.3}, "gap_eV": {"r²SCAN+rVV10": 4.21, "HSE06": 5.35}}}, "changes": {"from": "ZrO2 with Lu on 6.25% of the cation sites and compensating vacancies on 1.56% of the O sites, stress-free", "the barrier to uniform reversal by the tetragonal structure, in meV per formula unit": {"r²SCAN+rVV10": 1.7, "r²SCAN": 1.3, "PBEsol": 1.9, "HSE06": 1.4, "methods_agree_on_the_sign": "too close to tell"}, "the barrier to uniform reversal with the layers changing roles, in meV per formula unit": {"r²SCAN+rVV10": 1.4, "r²SCAN": 0.6, "PBEsol": 1.4, "HSE06": 0.3, "methods_agree_on_the_sign": "too close to tell"}, "the barrier to uniform reversal across the cation planes, in meV per formula unit": {"r²SCAN+rVV10": 2.8, "r²SCAN": 2.9, "PBEsol": 2.7, "LDA": 3.0, "HSE06": 2.9, "methods_agree_on_the_sign": "yes"}, "the barrier on the lowest free path found, in meV per formula unit": {"r²SCAN+rVV10": 1.3, "r²SCAN": 1.1, "PBEsol": 1.6, "LDA": 2.5, "HSE06": 1.2, "methods_agree_on_the_sign": "too close to tell"}, "the polarisation that reverses by the tetragonal structure, in μC/cm²": {"r²SCAN+rVV10": 0.1, "r²SCAN": 0.0, "PBEsol": 0.0, "LDA": 0.0, "methods_agree_on_the_sign": "too close to tell"}, "the polarisation that reverses across the cation planes, in μC/cm²": {"r²SCAN+rVV10": -0.1, "r²SCAN": -0.1, "PBEsol": 0.0, "LDA": 0.0, "methods_agree_on_the_sign": "too close to tell"}}, "r²SCAN+rVV10_structure_at_the_top_by_the_tetragonal_structure": {"cell_A": [[10.549, 0.0, 0.0], [0.0, 10.142, 0.0], [-0.029, -0.102, 10.216]], "fractional_positions": {"Lu": "0.9885 0.0077 0.0279; 0.2498 0.5104 0.2820", "Zr": "0.9921 0.0056 0.5283; 0.0145 0.2475 0.2764; 0.0035 0.2522 0.7760; 0.9949 0.5080 0.0292; 0.9933 0.5025 0.5234; 0.0118 0.7520 0.2722; 0.0064 0.7475 0.7774; 0.2548 0.0026 0.2746; 0.2546 0.9985 0.7702; 0.2342 0.2350 0.0098; 0.2397 0.2453 0.5271; 0.2570 0.5062 0.7783; 0.2412 0.7495 0.0249; 0.2405 0.7426 0.5274; 0.4920 0.0051 0.0251; 0.4913 0.0032 0.5255; 0.5120 0.2415 0.2822; 0.5016 0.2494 0.7776; 0.5105 0.5105 0.0150; 0.4926 0.5039 0.5222; 0.5084 0.7428 0.2743; 0.5056 0.7520 0.7714; 0.7623 0.0072 0.2816; 0.7584 0.0054 0.7764; 0.7374 0.2467 0.0311; 0.7405 0.2447 0.5315; 0.7597 0.5045 0.2770; 0.7603 0.5081 0.7766; 0.7435 0.7547 0.0252; 0.7429 0.7456 0.5243", "O": "0.1447 0.1222 0.1492; 0.1052 0.1130 0.3961; 0.1439 0.1137 0.6454; 0.1078 0.1230 0.8951; 0.1102 0.3699 0.1311; 0.1578 0.3582 0.3885; 0.0830 0.3582 0.6276; 0.1587 0.3632 0.8750; 0.1430 0.6242 0.1425; 0.1039 0.6205 0.3996; 0.1463 0.6121 0.6478; 0.1059 0.6168 0.8963; 0.0960 0.8654 0.1349; 0.1700 0.8602 0.3802; 0.0866 0.8598 0.6288; 0.1619 0.8596 0.8767; 0.3908 0.1540 0.1412; 0.3559 0.1343 0.3985; 0.3942 0.1305 0.6496; 0.3524 0.1249 0.8935; 0.4131 0.3908 0.3669; 0.3381 0.3847 0.6346; 0.3997 0.3769 0.9071; 0.3985 0.6107 0.1490; 0.3617 0.6424 0.4052; 0.3960 0.6278 0.6525; 0.3592 0.6315 0.9000; 0.3391 0.8935 0.1245; 0.4203 0.8969 0.3683; 0.3404 0.8846 0.6265; 0.4105 0.8882 0.8766; 0.6411 0.1128 0.1520; 0.6096 0.1127 0.4039; 0.6420 0.1186 0.6540; 0.5992 0.1279 0.9034; 0.5766 0.3612 0.1313; 0.6666 0.3569 0.3787; 0.5825 0.3594 0.6290; 0.6553 0.3752 0.8852; 0.6515 0.6171 0.1433; 0.6061 0.6114 0.3938; 0.6461 0.6145 0.6436; 0.6096 0.6272 0.8918; 0.5804 0.8548 0.1226; 0.6673 0.8548 0.3727; 0.5872 0.8604 0.6260; 0.6577 0.8725 0.8824; 0.8867 0.1458 0.1556; 0.8581 0.1367 0.4053; 0.8938 0.1342 0.6513; 0.8484 0.1415 0.8980; 0.8374 0.3963 0.1221; 0.9150 0.3940 0.3714; 0.8360 0.3901 0.6288; 0.9131 0.3958 0.8770; 0.8980 0.6370 0.1496; 0.8550 0.6342 0.3994; 0.8961 0.6344 0.6483; 0.8566 0.6366 0.9003; 0.8347 0.8919 0.1313; 0.9180 0.8948 0.3748; 0.8337 0.8947 0.6206; 0.9066 0.8889 0.8701"}}, "run_times": ["tighter r²SCAN+rVV10 relaxations of the phases in our DFT code, 6 runs (95 atoms): 51 to 254 s each on 8 vCPUs (AMD EPYC 9755, Intel Xeon).", "one route's r²SCAN+rVV10 relaxations and elastic bands in our DFT code, with starts and steps from PET-MAD, 3 runs (95 atoms): 737 to 981 s each on 8 vCPUs (AMD EPYC 9755).", "a search for paths with PET-MAD, and its r²SCAN+rVV10 saddles in our DFT code, 2 runs (95 atoms): 1,076 to 1,263 s each on 16 vCPUs (AMD EPYC 9755, Intel Xeon 6975P-C).", "r²SCAN+rVV10 single points in our DFT code, with a search for lower electronic states and Bader charges (95 atoms): 1,593 s on 8 vCPUs (AMD EPYC 9755).", "the phases, bands and saddle relaxed again in r²SCAN, in our DFT code, with steps from PET-MAD (95 atoms): 1,563 s on 8 vCPUs (AMD EPYC 9755).", "tighter r²SCAN relaxations of the phases in our DFT code (95 atoms): 323 s on 8 vCPUs (AMD EPYC 9755).", "r²SCAN single points in our DFT code, with a search for lower electronic states (95 atoms): 919 s on 8 vCPUs (AMD EPYC 9755).", "the phases, bands and saddle relaxed again in PBEsol, in our DFT code, with steps from PET-MAD (95 atoms): 1,403 s on 8 vCPUs (AMD EPYC 9755).", "tighter PBEsol relaxations of the phases in our DFT code (95 atoms): 200 s on 8 vCPUs (AMD EPYC 9755).", "PBEsol single points in our DFT code, with a search for lower electronic states (95 atoms): 238 s on 8 vCPUs (AMD EPYC 9755).", "the phases, bands and saddle relaxed again in LDA, in our DFT code, with steps from PET-MAD (95 atoms): 1,119 s on 8 vCPUs (AMD EPYC 9755).", "tighter LDA relaxations of the phases in our DFT code (95 atoms): 146 s on 8 vCPUs (AMD EPYC 9755).", "LDA single points in our DFT code, with a search for lower electronic states (95 atoms): 181 s on 8 vCPUs (AMD EPYC 9755).", "HSE06 single points in our DFT code, with a search for lower electronic states (95 atoms): 63 s on one H100.", "r²SCAN+rVV10 single points in our DFT code, with a search for lower electronic states and Berry phases (95 atoms): 1,719 s on 8 vCPUs (AMD EPYC 9755).", "r²SCAN single points in our DFT code, with a search for lower electronic states and Berry phases (95 atoms): 2,042 s on 8 vCPUs (AMD EPYC 9755).", "PBEsol single points in our DFT code, with a search for lower electronic states and Berry phases (95 atoms): 612 s on 8 vCPUs (AMD EPYC 9755).", "LDA single points in our DFT code, with a search for lower electronic states and Berry phases (95 atoms): 456 s on 8 vCPUs (AMD EPYC 9755)."]}